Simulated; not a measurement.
{"formula": "MnMoTeO6", "space_group": "P2_12_12", "property": "surface energy and band edges", "of": {"face": "(0 0 1)", "termination": "2 O, with Mo at 1.03 Å beneath it as cut"}, "method": {"name": "r²SCAN+U+rVV10 (U = 1.7 eV on Mn and 2.7 eV on Mo) on a slab, with HSE06 for the band edges that are marked so", "program": "dft", "known_error": "Magnets with a gap are untested, and on ten faces of other crystals ionisation energies were on average 0.8 eV too low in r²SCAN and 0.4 eV off in HSE06, and up to 1.7 and 1.1 too low. No slab in those tests had a U."}, "notes": ["The slab was started in the crystal's magnetic order, and no other was tried at the face.", "Layers, chains or molecules can stay where the learned potential left them, with forces under the limit, so the outer atoms' moves are unsure.", "The moments are sizes, for each element's outermost atoms, however deep those lie. Each is within a sphere whose radius is about 0.4 of its atom's shortest bond, so a change in that bond at the face changes the value by that alone.", "The cut breaks no bond between nearest neighbours.", "With a U, the d or f electrons at a face may have several states, and no other was sought.", "The slab is bare and stoichiometric. A learned potential (PET-OMat) chose its cut and starting positions, from which r²SCAN+U+rVV10 relaxed it, with its middle held. A reconstruction may have been missed.", "The values leave out spin–orbit coupling.", "The remaining notes are on the crystal's structure and ground state.", "In our tests on oxides, the gap in r²SCAN with a U missed measured ones by 0.5 eV on average, and was about as often too wide as too narrow.", "r²SCAN+U+rVV10 can choose the wrong magnetic order, or give one to a crystal that really has none."], "values": {"surface_energy_J_per_m2": 0.28, "cleavage_energy_meV_per_A2": 34.7, "ionisation_energy_eV": 7.26, "electron_affinity_eV": 4.88, "ionisation_energy_hse06_eV": 7.88, "electron_affinity_hse06_eV": 4.63, "gap_at_face_eV": 2.38, "tensile_surface_stress_averaged_over_directions_N_per_m": 0.1, "outer_atoms_move_out_from_slab_middle_A": {"O": -0.01}, "moment_within_spheres_of_topmost_atoms_μB": {"Mn": 4.2}, "their_moment_within_spheres_in_the_crystal_μB": {"Mn": 4.2}}, "structure": {"cell": {"a": 5.111, "b": 5.279, "c": 8.885}, "sites": [["Mn", "2a", 0, 0, 0.0222], ["Mo", "2b", 0, 0.5, 0.6864], ["Te", "2b", 0, 0.5, 0.2537], ["O", "4c", 0.1614, 0.2943, 0.5699], ["O", "4c", 0.2136, 0.6767, 0.1144], ["O", "4c", 0.2503, 0.1869, 0.2091]], "relaxed_in": "r²SCAN+U+rVV10 (U = 1.7 eV on Mn and 2.7 eV on Mo)", "starting_structure": "a calculated one from the Materials Project", "slab": {"atoms": 54, "thickness_A": 26.7, "surface_cell": {"a": 5.11, "b": 5.28, "gamma": 90.0}}}, "ground_state": {"method": "r²SCAN+U+rVV10", "program": "dft", "energy_above_hull_meV_per_atom": 22, "magnetic_order": "antiferromagnetic"}, "run_times": {"this_property": ["The learned potential PET-OMat, first guess at the structure, which DFT may not use (18 atoms): 13 s on 4 vCPUs (AMD EPYC).", "The learned potential PET-OMat, screening and relaxations of candidate slabs, 3 runs: from 2.6 min (at most 96 atoms, 1 face) to 15 min (at most 96 atoms, 12 faces) on 16 vCPUs, summing to 21 min.", "r²SCAN+U+rVV10 relaxation in a fixed cell, 4 runs (spin-polarised, cell with vacuum): from 42 s (36 atoms, 16 k-points, 5 steps) to 3.8 min (108 atoms, 4 k-points, 8 steps) on 16 vCPUs (AMD EPYC), summing to 7.8 min.", "r²SCAN+U+rVV10 single point, 8 runs (spin-polarised): from 9 s (18 atoms, 48 k-points) to 3.0 min (108 atoms, 8 k-points, cell with vacuum) on 16 vCPUs (AMD EPYC), summing to 7.6 min.", "r²SCAN+U+rVV10 single point with band energies, 2 runs (spin-polarised, cell with vacuum): 1.9 min (54 atoms, 16 k-points, bands at 38 k-points) and 8.2 min (108 atoms, 8 k-points, bands at 14 k-points) on 16 vCPUs (AMD EPYC).", "r²SCAN+U+rVV10 single point with band energies (18 atoms, 32 k-points, bands at 1 k-point, spin-polarised): 23 s on 4 vCPUs (AMD EPYC).", "HSE06 single point with band energies (18 atoms, 32 k-points, bands at 3 k-points, spin-polarised): 92 s on 16 vCPUs (Intel Xeon).", "HSE06 single point, 2 runs (spin-polarised, cell with vacuum): 86 s (36 atoms, 9 k-points) and 5.1 min (72 atoms, 3 k-points) on 16 vCPUs (AMD EPYC).", "Together these used 14 vCPU-hours.", "These runs were for 2 cuts of its faces together."]}}